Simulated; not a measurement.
{"property": "XPS core-level shifts at a defect", "host": "wurtzite AlN", "formula": "AlN", "space_group": "P6_3mc", "defect": "Mg on a site of Al next to a vacancy of N", "symbol": "Mg_Al–v_N(+2)", "charge": 2, "series": ["Core-level shifts of Mg in wurtzite AlN", "Core-level shifts of the host's atoms around a guest on a site of Al next to a vacancy of N in wurtzite AlN"], "method": "Every value is calculated by DFT, and not measured, in the plane-wave PAW program VASP 6.6.1. The cell has 160 sites, on a lattice from r²SCAN in our DFT code, with one mean-value k-point, a cutoff of 410 eV and the PAW files Al_GW, Mg_GW and N. The start is the lowest state of this charge in an earlier search of many sites, shapes and spins, in r²SCAN and HSE06. Its relaxation is in the meta-GGA r²SCAN, as a closed shell. That state's bonds, charges and core levels are used to choose at most three atoms, within 5.5 Å of the defect. On that structure, r²SCAN, the screened hybrid HSE06 and the GGA PBEsol give each one's binding energy as the difference of two total energies (ΔSCF), without and with a whole core hole. Its electron leaves the cell, the valence electrons relax, and the atoms and the other core electrons are held. The hole has no spin, and there is no spin–orbit coupling. Such an energy holds a constant of the PAW file, so only its shift is given, from a reference in the same supercell. Our own code aligns each cell with the perfect one by its far atoms' core levels, and takes out the potential of a charged defect's images, as Kumagai and Oba's point charges (Phys. Rev. B 89, 195205) in the crystal's calculated static permittivity. Bader charges are from critic2, with the smooth valence density summed in the whole density's basins, so they can differ from all-electron ones. The warm-ups start from neutral atoms' density, which in a charged cell draws a harmless warning from VASP's mixer (BRMIX).", "definitions": "A positive shift is to a higher binding energy. It's that between two peaks of one sample, with one Fermi level, in the limit of few defects. A defect that moves the Fermi level also moves all the peaks together, which isn't counted. A charged defect's own potential is counted, with no screening by free carriers or by a nearby defect of the other sign. The initial-state part is from the Kohn–Sham core level in the ground state, and the screening part is the rest, which is negative where the electrons screen the hole better than at the reference. The final state is the one that an SCF with a closed shell reached, and there are no satellites, widths or intensities. Few atoms lie beside a dilute defect, so a shift doesn't show that its peak could be seen. A small v is a vacancy.", "lab_check": "This method missed its lab check, whose mark was a mean miss of 25%. On 36 shifts of a host's atom with one or two known bonds changed, r²SCAN's mean miss was 0.63 eV, or 56% of the measured shifts' mean size (59% in HSE06 and 52% in PBEsol). Of the 34 that were measured at 0.3 eV or more, it gave 33 the right sign and 1 almost no shift, but it gave the smaller shift of Si–H in silicon the wrong sign. All are lines of O, C, Si, Ge or As, so no metal's line was checked, and none was measured at a lone defect in a bulk crystal. They are of the same bond at a surface, at an interface or in a film, where its strain, screening and charge differ. Our shift was too large in 13 of the 14 where our defect was charged (mostly O–H), and too small in 15 of the 22 where it was neutral. On 6 shifts between two forms of a guest, mostly in heavily doped or implanted samples, r²SCAN's mean miss was 2.55 eV (89%), with every sign right. Most of that miss is from two shifts in SiO₂ between forms of opposite charge, which it made about 2.5 times too large.", "known_error": "In our tests in r²SCAN, a cell about twice as large moved 35 shifts at 16 charged defects by a mean 0.02 eV (1.5% of their mean size) and at most 0.08, and 12 shifts at 6 neutral ones by a mean 0.04 eV (6%) and at most 0.15, at a deep defect in silicon. A cutoff of 600 eV with harder PAW files for the light elements moved 20 shifts by a mean 0.01 eV (0.7%). Like atoms' core levels in the perfect cells differ by up to 0.04 eV, and mostly by under 0.01, so a shift of under 0.1 eV means little. Searching 61 defects again, with three times the random moves, found a lower state at 7 of their 183 stable charges (4%).", "notes": ["In our test on one pair of gas molecules, the frozen core of this PAW file for Mg made the Mg 2p shift 13% larger than all-electron ΔSCF's in PySCF.", "In our tests on a few gas molecules, the frozen core of this PAW file for Al put two Al 2p shifts a mean 0.15 eV (12%) off all-electron ΔSCF's in PySCF."], "lines": [{"line": "Mg 2p", "atom": "Mg1", "which": "the defect's own Mg", "neighbours_in_r²SCAN": "3 N at 1.95 to 1.98 Å", "Bader_charge_in_r²SCAN_e": 1.58, "against": "the line of Mg_Al(-1) in the same crystal", "shift_eV": {"r²SCAN": 2.28, "HSE06": 2.34, "PBEsol": 2.21}, "agreement_between_methods": "The three methods agree on the sign. They span 0.13 eV, or 6% of their mean size.", "parts_in_r²SCAN_eV": {"initial_state": 2.24, "screening": 0.04}, "alignment_and_images_included_in_r²SCAN_eV": 1.15, "reference_sites_in_r²SCAN": [{"neighbours": "4 N at 2.02 to 2.05 Å", "Bader_charge_e": 1.61}]}, {"line": "N 1s", "atom": "N4", "which": "the N whose bonds the defect changes most, or one of several such, which is on or near a site of its own, 2.0 Å from the nearest part of the defect", "neighbours_in_r²SCAN": "3 Al at 1.83 to 1.88 Å and 1 Mg at 1.98 Å", "Bader_charge_in_r²SCAN_e": -2.36, "against": "the line of N in the perfect crystal", "shift_eV": {"r²SCAN": 0.32, "HSE06": 0.32, "PBEsol": 0.33}, "agreement_between_methods": "The three methods agree on the sign. They span 0.01 eV, or 3% of their mean size.", "parts_in_r²SCAN_eV": {"initial_state": 0.44, "screening": -0.12}, "alignment_and_images_included_in_r²SCAN_eV": 0.7, "reference_sites_in_r²SCAN": [{"neighbours": "4 Al at 1.89 to 1.90 Å", "Bader_charge_e": -2.4}]}, {"line": "Al 2p", "atom": "Al7", "which": "the Al whose bonds the defect changes most, or one of several such, which is on or near a site of its own, 2.6 Å from the nearest part of the defect", "neighbours_in_r²SCAN": "4 N at 1.83 to 2.20 Å and 1 Al at 2.63 Å", "Bader_charge_in_r²SCAN_e": 2.37, "against": "the line of Al in the perfect crystal", "shift_eV": {"r²SCAN": 1.39, "HSE06": 1.43, "PBEsol": 1.35}, "agreement_between_methods": "The three methods agree on the sign. They span 0.08 eV, or 6% of their mean size.", "parts_in_r²SCAN_eV": {"initial_state": 1.39, "screening": 0.0}, "alignment_and_images_included_in_r²SCAN_eV": 0.69, "reference_sites_in_r²SCAN": [{"neighbours": "4 N at 1.89 to 1.90 Å", "Bader_charge_e": 2.4}]}], "structure_in_r²SCAN": {"shape": "One Mg lies on a 4-fold site of Al, with 3 N at 1.95 to 1.98 Å. A 4-fold site of N is empty, 2.12 Å from the Mg. Of the host's other atoms, these have drawn together: Al–N from 3.08 to 2.20 Å.", "largest_force_eV_per_Å": 0.01, "triplet_above_the_closed_shell_at_this_structure_and_k_point_eV": 2.27, "nearest_and_most_shifted_atoms": {"columns": "atom, x, y and z (Å from the defect's middle), Bader charge (e), and initial-state shift (eV; Al 2p, Mg 2p and N 1s) from its own site in the perfect crystal, or for one of the defect's own atoms from its reference", "rows": ["Mg1 -0.872 0.508 0.316 +1.58 +2.24", "N2 -0.664 2.324 -0.371 -2.36 +0.21", "N3 -2.336 -0.588 -0.372 -2.36 +0.22", "N4 -0.658 0.379 2.281 -2.36 +0.44", "Al5 2.772 0.605 0.410 +2.31 +1.73", "Al6 0.864 -2.712 0.409 +2.32 +1.75", "Al7 0.863 -0.503 -2.935 +2.37 +1.39", "Al8 -3.801 0.374 0.263 +2.40 +0.46", "Al9 -2.232 3.115 0.265 +2.40 +0.44", "Al10 -0.675 2.188 2.785 +2.40 +0.49", "Al11 -2.231 -0.508 2.784 +2.40 +0.51", "Al12 -0.679 2.224 -2.221 +2.40 +0.50", "N13 0.875 -2.301 2.175 -2.40 +1.38", "N14 2.426 0.389 2.177 -2.40 +1.37", "Al15 -2.264 -0.526 -2.223 +2.40 +0.51", "N16 -0.713 0.411 -2.822 -2.40 +1.09", "N17 3.983 -0.511 -0.330 -2.40 +1.30", "N18 2.435 -3.204 -0.332 -2.40 +1.32", "N19 0.866 -0.505 -5.134 -2.44 +1.59"]}, "references": {"Mg_Al(-1)": "One Mg lies on a 4-fold site of Al, with 4 N at 2.02 to 2.05 Å."}, "primitive_cell_Å": ["3.1071 0.0000 0.0000", "-1.5536 2.6908 0.0000", "0.0000 0.0000 4.9789"], "supercell_matrix": [[-4, 0, 0], [1, -2, 2], [2, 5, 0]], "nearest_image_Å": 12.4}, "run_times": ["r²SCAN relaxation in VASP, with core levels and a triplet's single point, 2 runs (159 to 160 atoms): 474 to 647 s each on 16 vCPUs (AMD EPYC, Intel Xeon).", "r²SCAN relaxation of the perfect cell in VASP, with core levels (160 atoms): 205 s on 16 vCPUs (AMD EPYC).", "r²SCAN single point in VASP, and its Bader charges in critic2, 3 runs (159 to 160 atoms): 245 to 282 s each on 16 vCPUs (AMD EPYC, Intel Xeon).", "r²SCAN single points without a core hole and with each, in VASP, from a semilocal warm-up, 4 runs (159 to 160 atoms): 252 to 1,331 s each on 16 vCPUs (AMD EPYC, Intel Xeon).", "HSE06 single point without a core hole, in VASP, from a semilocal warm-up, 3 runs (159 to 160 atoms): 527 to 644 s each on 16 vCPUs (AMD EPYC, Intel Xeon).", "HSE06 single point with a core hole, in VASP, from a semilocal warm-up, 6 runs (159 to 160 atoms): 383 to 841 s each on 16 vCPUs (AMD EPYC, Intel Xeon).", "PBEsol single points without a core hole and with each, in VASP, from a semilocal warm-up, 4 runs (159 to 160 atoms): 89 to 263 s each on 16 vCPUs (AMD EPYC, Intel Xeon).", "PBEsol single point without a core hole, in VASP, from a semilocal warm-up (160 atoms): 59 s on 16 vCPUs (Intel Xeon)."]}